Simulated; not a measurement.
{"formula": "SrZn2GaGe", "space_group": "Imm2", "property": "orbital make-up of the electronic states", "method": {"name": "r²SCAN, with Löwdin's projections of the states", "program": "our DFT code", "known_error": "In our tests on 61 crystals, our DFT code and VASP agreed within 0.05 eV on a centre and 1 point on a share nine times in ten, but another choice of orbitals often changes a share by 10 to 60% of itself, and typically moves a centre by 0.1 eV, or by 0.3 for an early metal's d and 0.7 for a metal's p."}, "notes": ["Our DFT code projects the states on free atoms' orbitals, made orthogonal by Löwdin's method, and our own script averages over energy, so counts and shares are approximate.", "A shell's centre is the mean energy of the middle 80% of its filled states, over all its element's atoms, and its marks are the means around their 10% and 90% points. Its count includes its share of the bonds, so a formally empty shell has one too.", "In our tests against measurement (in arXiv:1505.05245 and arXiv:2007.11150), r²SCAN put the d states of Zn and Cd 1.6 to 3.2 eV too high.", "Energies are from the Fermi level, and states are counted down to −17 eV. A shell may have gaps between its marks, so its centre is a mean and needn't be a level. Weight in a distant band can pull a mark far out, and the centre too.", "Densities of states are of both spins, and are converged to about 5%, except beside narrow peaks and in dips. Those at the Fermi level are averaged over about 0.1 eV, so beside a steep edge they take in its tail.", "The rest of the states lies in shells that aren't named, such as most elements' outer s, or in no orbital, as between the atoms. Most metals' empty p shells aren't projected on, so their neighbours' counts and shares take in part of that weight.", "The empty d shell of Sr is projected on for the shares, and not for the counts.", "The d shell of Sr is wide enough to take in part of the neighbours' states, so its weight at the Fermi level can be too high."], "values": {"filled_shells": {"Zn 3d": {"electrons_per_atom": 10.0, "centre_eV": -7.64, "lower_mark_eV": -8.0, "upper_mark_eV": -7.2}, "Ga 4s": {"electrons_per_atom": 1.4, "centre_eV": -6.42, "lower_mark_eV": -10.2, "upper_mark_eV": -1.9}, "Ga 4p": {"electrons_per_atom": 2.8, "centre_eV": -3.43, "lower_mark_eV": -8.3, "upper_mark_eV": -0.9}, "Ge 4s": {"electrons_per_atom": 1.5, "centre_eV": -8.71, "lower_mark_eV": -10.5, "upper_mark_eV": -3.8}, "Ge 4p": {"electrons_per_atom": 3.7, "centre_eV": -2.9, "lower_mark_eV": -6.5, "upper_mark_eV": -0.8}}, "states_at_the_fermi_level_per_eV_per_atom": 0.2, "mean_states_per_eV_per_atom_in_ranges_from_the_fermi_level": {"−1.5 to 0 eV": 0.33, "−0.3 to 0 eV": 0.25, "0 to 0.3 eV": 0.17, "0 to 1.5 eV": 0.28}, "shares_at_the_fermi_level_percent": {"Sr 4d": 24, "Ge 4p": 21, "Ga 4p": 21, "Ga 4s": 4, "Zn 3d": 2, "Ge 4s": 1, "the rest": 27}, "states_at_the_fermi_level_per_eV_per_atom_of_its_element": {"Sr 4d": 0.24, "Zn 3d": 0.008, "Ga 4s": 0.04, "Ga 4p": 0.2, "Ge 4s": 0.014, "Ge 4p": 0.21}}, "structure": {"cell": {"a": 4.236, "b": 4.322, "c": 10.979}, "sites": [["Sr", "2a", 0, 0, 0], ["Zn", "2a", 0, 0, 0.3817], ["Zn", "2b", 0, 0.5, 0.7517], ["Ga", "2b", 0, 0.5, 0.2553], ["Ge", "2a", 0, 0, 0.6124]], "relaxed_in": "r²SCAN", "starting_structure": "a calculated one from the Alexandria database"}, "ground_state": {"method": "r²SCAN", "program": "our DFT code", "energy_above_hull_meV_per_atom": 29, "magnetic_order": "none"}, "notes_on_the_results": {"notes": ["Within 1.5 eV of the Fermi level the density of states, per eV and atom and averaged over about 0.1 eV, is highest (0.55) at +1.40 eV. Within 1.5 eV of the Fermi level it is lowest (0.17) at +0.20 eV.", "The remaining notes are on the crystal's structure and ground state.", "The crystal lies 29 meV per atom above another structure of this formula, one from OQMD in space group I4mm."]}, "run_times": {"this_property": ["Our DFT code, r²SCAN single point with density of states, 2 runs (5 atoms, 9×9×9 k-mesh, 17×17×17 k-mesh for the density of states): 23 to 31 s each on 16 vCPUs (AMD EPYC).", "Of these, the runs added for the analysis of the shells (methods run: r²SCAN) used 6.1 vCPU-minutes.", "Of these, the runs added for the analysis of the Fermi level (methods run: r²SCAN) used 8.3 vCPU-minutes.", "A calculation may also rest on runs that weren't added for it."]}}